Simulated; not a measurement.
{"material": "amorphous Y₀.₆Hf₀.₄O₁.₄₆N₀.₁₆ on monolayer WS₂", "family": "amorphous insulators on monolayer channels", "design": {"channel": "WS2", "host": "Y", "guest": "Hf", "share": 0.4, "nitrogen": 0.1}, "what": "one periodic stack of amorphous Y₀.₆Hf₀.₄O₁.₄₆N₀.₁₆ and monolayer WS₂, with two interfaces", "formula": "Hf17W12Y25H8N7O65S24", "method": "A stack is periodic, with one perfect trigonal prismatic sheet of 12 formula units between the two faces of a film of the insulator. The film was melted and quenched alone by the learned potential PET-MAD, with every mass set to 25 u, and four hydrogens on each face, which extra anions balance (two H₂O in an oxide). Restraints kept it within 21 Å, the anions apart, and each hydrogen on an anion near its face. That potential, with D3's dispersion, laid the sheet on the film and set the stack's height. Then r²SCAN+rVV10 relaxed its atoms for up to about eight steps at Γ, and r²SCAN at one other k-point lined up the sheet and the film's middle by the potentials at their atoms. The insulator's edges are medians over 6 cells of the glass alone, which PET-MAD quenched and r²SCAN relaxed. They are from PBE0 with 1/ε∞ of exact exchange, in one snapshot of PET-MAD's zero-point and 300 K vibrations. The sheet is cut from the 2H crystal, as r²SCAN+rVV10 relaxes that. Its edges are the free sheet's in HSE06, each moved as spin–orbit coupling moves r²SCAN's. The code is our DFT code, but for the crystal, the spin–orbit shifts and the glass's ε∞, which are VASP's.", "check_against_measurements": {"summary": "This method failed its check, against 20 barriers for holes by photoemission on MoS₂ and WS₂ of one or more layers. A change of insulator was 1.31 eV off (root mean square), where 0.5 was allowed and predicting no change gives 1.28. The values were 1.0 eV off, and the worst, one each of TiO₂ and ZnO, 2.5 eV. Three changes of channel on silica were 0.95 eV off, against 0.57. Six conduction edges by internal photoemission were from 0.4 eV too low to 1.4 eV too high. These figures are from before hydrogen was tethered to the anions in the melt. The channel's gap, which the barrier for electrons subtracts, is unchecked, as are the density, the permittivity and the bonds.", "properties": {}}, "caveats": ["The barriers rest on the dipoles of the film's faces, which the potential and the assumed amount of hydrogen set, and the standard errors leave that out. The potential feels no long-range field, and nothing keeps a film unpolarised. So a stack's barriers are for the film's middle, between faces whose own can differ by 2 eV. An insulator that is grown on a sheet may meet it quite differently, and its screening of the sheet's gap isn't included.", "A stack has a gap if r²SCAN gives it over 0.3 eV at its one k-point. The others are averaged in, and the mean is unsound if they are the majority.", "By our own rule, a cell is partly crystallised if its cations' strongest Bragg peak is over half a perfect crystal's. Glassy ones have 0.15 to 0.4 of it, and some lie between.", "The hybrid's gaps of these glasses can miss those of real films by about 2 eV either way. Silica's is 9.9 eV against a measured 8.9 (Afanas'ev and Stesmans, 2000).", "The quick quench leaves defects in some films, such as molecules of water, or silicon with under four anions."], "against_photoemission": "This very pair wasn't compared. In the check's Y₂O₃ on monolayer WS₂, the barrier for holes is 1.40 eV below one group's measured value. Nitrogen moves the valence edge, and this design may miss by another amount.", "this_stack": {"electron_barrier_ev": 2.68, "hole_barrier_ev": 0.378, "r2scan_gap_at_one_k_point_ev": 1.537}, "mean_of_all_stacks": {"electron_barrier_ev": 2.778, "hole_barrier_ev": 0.283, "percent_with_a_gap": 100.0}, "partly_crystallised": false, "strongest_bragg_peak_of_the_cations": 0.358, "closest_pair_across_without_hydrogen": {"atoms": "S–O", "angstrom": 2.95}, "hydrogens_on_no_anion": 0, "oxygens_with_two_or_more_hydrogens": 0, "quench_ps": 14.1, "structure_from_learned_potential": {"lattice_angstrom": [[10.97, 0.0, 0.0], [-5.485, 9.5, 0.0], [0.0, 0.0, 26.699]], "sites_fractional": [["W", 0.1615, 0.6644, 0.058], ["S", 0.8272, 0.3299, 0.0026], ["S", 0.8283, 0.3305, 0.1175], ["W", 0.3281, 0.9973, 0.0579], ["S", 0.9936, 0.6624, 0.0001], ["S", 0.9964, 0.6647, 0.117], ["W", 0.1612, 0.1632, 0.0582], ["S", 0.8281, 0.8302, 0.9999], ["S", 0.8279, 0.8298, 0.117], ["W", 0.3288, 0.4967, 0.0579], ["S", 0.9942, 0.1638, 0.0], ["S", 0.9951, 0.1633, 0.1171], ["W", 0.4951, 0.8304, 0.0582], ["S", 0.1604, 0.4961, 0.9999], ["S", 0.1621, 0.4976, 0.1158], ["W", 0.4945, 0.3299, 0.0584], ["S", 0.1608, 0.9965, 0.9995], ["S", 0.1618, 0.997, 0.1166], ["W", 0.6616, 0.6633, 0.0584], ["S", 0.3281, 0.3301, 0.9996], ["S", 0.3277, 0.3307, 0.1166], ["W", 0.8281, 0.9966, 0.0586], ["S", 0.4952, 0.6637, 0.9996], ["S", 0.4944, 0.6636, 0.1164], ["W", 0.6599, 0.1621, 0.0593], ["S", 0.3285, 0.8302, 0.9994], ["S", 0.3285, 0.8311, 0.1161], ["W", 0.8279, 0.4979, 0.0594], ["S", 0.496, 0.1641, 0.9998], ["S", 0.4933, 0.1631, 0.117], ["W", 0.9948, 0.8302, 0.0584], ["S", 0.6623, 0.4966, 0.0002], ["S", 0.6604, 0.4969, 0.1173], ["W", 0.9948, 0.329, 0.0589], ["S", 0.6619, 0.9976, 0.0001], ["S", 0.6607, 0.9955, 0.1172], ["O", 0.7116, 0.1415, 0.8078], ["O", 0.8037, 0.2184, 0.3426], ["O", 0.3135, 0.5425, 0.6211], ["O", 0.5547, 0.6956, 0.5175], ["N", 0.1003, 0.6121, 0.5807], ["Hf", 0.6025, 0.1855, 0.6379], ["Y", 0.0066, 0.7511, 0.5916], ["O", 0.8322, 0.685, 0.5306], ["O", 0.654, 0.087, 0.4792], ["O", 0.0566, 0.6127, 0.4653], ["O", 0.5719, 0.7829, 0.6098], ["N", 0.7375, 0.3915, 0.6443], ["N", 0.9822, 0.2568, 0.5709], ["Hf", 0.5009, 0.5615, 0.6487], ["N", 0.0947, 0.2987, 0.675], ["Y", 0.9567, 0.9445, 0.3766], ["O", 0.3963, 0.3696, 0.6068], ["Hf", 0.3696, 0.6454, 0.2815], ["Y", 0.5842, 0.2384, 0.4688], ["Hf", 0.1052, 0.3416, 0.7498], ["O", 0.0265, 0.4082, 0.814], ["O", 0.9842, 0.1544, 0.4032], ["O", 0.8482, 0.7181, 0.3833], ["O", 0.322, 0.4573, 0.3023], ["O", 0.249, 0.8698, 0.7627], ["Y", 0.7578, 0.6616, 0.8096], ["O", 0.5536, 0.9002, 0.7555], ["O", 0.6522, 0.4217, 0.8395], ["Y", 0.8952, 0.8339, 0.6987], ["O", 0.9423, 0.2835, 0.4781], ["O", 0.4428, 0.6512, 0.4157], ["Hf", 0.9189, 0.3034, 0.4039], ["O", 0.2287, 0.2606, 0.5179], ["Hf", 0.5803, 0.8983, 0.6735], ["O", 0.1138, 0.0236, 0.6988], ["O", 0.3513, 0.7982, 0.6498], ["Hf", 0.7729, 0.0055, 0.7815], ["O", 0.2997, 0.7367, 0.3278], ["Hf", 0.277, 0.1234, 0.4168], ["O", 0.3393, 0.7129, 0.8331], ["O", 0.5183, 0.3658, 0.5156], ["Hf", 0.8148, 0.4813, 0.7106], ["O", 0.7945, 0.9747, 0.5206], ["O", 0.6032, 0.4569, 0.3169], ["O", 0.3851, 0.1353, 0.6383], ["O", 0.148, 0.1547, 0.6104], ["O", 0.9092, 0.574, 0.8018], ["N", 0.7212, 0.0848, 0.6195], ["Y", 0.2062, 0.861, 0.4859], ["O", 0.6749, 0.3219, 0.7519], ["O", 0.5197, 0.0414, 0.6934], ["Y", 0.8298, 0.5915, 0.4466], ["O", 0.8902, 0.9103, 0.6154], ["Y", 0.015, 0.1303, 0.4882], ["O", 0.5186, 0.5548, 0.801], ["Y", 0.3368, 0.1599, 0.559], ["O", 0.7102, 0.888, 0.3891], ["Hf", 0.7681, 0.1668, 0.5441], ["O", 0.581, 0.1879, 0.5628], ["O", 0.3666, 0.1399, 0.8295], ["O", 0.5349, 0.7021, 0.7039], ["Y", 0.3638, 0.7155, 0.5651], ["Y", 0.1478, 0.0537, 0.7804], ["Y", 0.132, 0.6474, 0.7879], ["O", 0.3618, 0.1419, 0.7341], ["O", 0.6128, 0.5227, 0.4328], ["O", 0.7538, 0.6201, 0.7283], ["Y", 0.1546, 0.5777, 0.6608], ["Hf", 0.4682, 0.691, 0.778], ["Y", 0.6935, 0.9921, 0.3211], ["O", 0.0313, 0.7329, 0.6722], ["N", 0.5844, 0.76, 0.2896], ["O", 0.2622, 0.5666, 0.7477], ["Hf", 0.7915, 0.3653, 0.8244], ["O", 0.4593, 0.4141, 0.6992], ["Y", 0.42, 0.4749, 0.4749], ["Y", 0.1723, 0.2833, 0.3464], ["O", 0.9352, 0.8696, 0.7801], ["Y", 0.6844, 0.4536, 0.5697], ["Y", 0.6175, 0.6437, 0.3674], ["O", 0.2949, 0.3116, 0.4143], ["O", 0.3696, 0.8026, 0.4897], ["O", 0.2546, 0.8715, 0.4054], ["N", 0.1879, 0.0674, 0.3474], ["O", 0.2374, 0.5022, 0.5216], ["O", 0.2492, 0.2862, 0.761], ["Y", 0.3191, 0.9525, 0.3325], ["Y", 0.2494, 0.6603, 0.4076], ["Y", 0.6398, 0.2799, 0.3412], ["O", 0.6797, 0.8219, 0.8168], ["O", 0.0803, 0.9848, 0.451], ["Y", 0.4826, 0.3521, 0.778], ["O", 0.6867, 0.6254, 0.6148], ["Hf", 0.9406, 0.1232, 0.6344], ["O", 0.7927, 0.98, 0.7038], ["O", 0.8606, 0.3579, 0.8912], ["Y", 0.5887, 0.8634, 0.4614], ["O", 0.4741, 0.1718, 0.3931], ["Hf", 0.7295, 0.7925, 0.5636], ["Hf", 0.2824, 0.2287, 0.6772], ["Hf", 0.2018, 0.352, 0.5815], ["O", 0.1041, 0.4424, 0.3792], ["O", 0.7744, 0.377, 0.4134], ["O", 0.9813, 0.1472, 0.7825], ["O", 0.1893, 0.9217, 0.5636], ["O", 0.9202, 0.0461, 0.3033], ["O", 0.3041, 0.6598, 0.2157], ["Y", 0.4865, 0.0555, 0.7747], ["Hf", 0.0329, 0.4767, 0.5226], ["O", 0.813, 0.3858, 0.5253], ["O", 0.9997, 0.4829, 0.7225], ["Y", 0.2673, 0.9321, 0.6828], ["O", 0.3584, 0.0868, 0.4831], ["O", 0.5353, 0.0618, 0.3079], ["H", 0.5215, 0.4351, 0.2968], ["H", 0.6344, 0.7436, 0.2602], ["H", 0.9486, 0.02, 0.273], ["H", 0.247, 0.6015, 0.1887], ["H", 0.3714, 0.7427, 0.8667], ["H", 0.3863, 0.1574, 0.8648], ["H", 0.0296, 0.3725, 0.8467], ["H", 0.8267, 0.3452, 0.925]]}, "structure_after_r2scan": {"lattice_angstrom": [[10.97, 0.0, 0.0], [-5.485, 9.5, 0.0], [0.0, 0.0, 26.699]], "sites_fractional": [["W", 0.0557, 0.562, 0.0401], ["S", 0.7203, 0.2258, 0.9841], ["S", 0.7227, 0.2287, 0.1002], ["W", 0.2223, 0.8953, 0.0404], ["S", 0.8886, 0.5624, 0.9818], ["S", 0.8902, 0.5628, 0.0994], ["W", 0.0559, 0.0621, 0.0406], ["S", 0.723, 0.7294, 0.9815], ["S", 0.7226, 0.7284, 0.0991], ["W", 0.2233, 0.3956, 0.0406], ["S", 0.8892, 0.0628, 0.982], ["S", 0.8896, 0.0617, 0.0997], ["W", 0.3891, 0.7282, 0.0404], ["S", 0.0566, 0.3947, 0.9821], ["S", 0.0574, 0.3969, 0.0995], ["W", 0.3899, 0.229, 0.0407], ["S", 0.0558, 0.8956, 0.9815], ["S", 0.056, 0.8954, 0.0993], ["W", 0.5563, 0.562, 0.0402], ["S", 0.2231, 0.2287, 0.9818], ["S", 0.2229, 0.2289, 0.0993], ["W", 0.7226, 0.8956, 0.0407], ["S", 0.3894, 0.562, 0.9814], ["S", 0.39, 0.5619, 0.099], ["W", 0.5545, 0.0604, 0.0418], ["S", 0.2225, 0.7285, 0.9814], ["S", 0.222, 0.7284, 0.0988], ["W", 0.7228, 0.3957, 0.0411], ["S", 0.3902, 0.0621, 0.9821], ["S", 0.3876, 0.0615, 0.0998], ["W", 0.8895, 0.7289, 0.0405], ["S", 0.557, 0.3951, 0.9817], ["S", 0.5559, 0.396, 0.0995], ["W", 0.89, 0.2289, 0.0412], ["S", 0.5559, 0.8959, 0.9821], ["S", 0.5551, 0.8933, 0.0999], ["O", 0.746, 0.1761, 0.8112], ["O", 0.8335, 0.2457, 0.3484], ["O", 0.3434, 0.5734, 0.6262], ["O", 0.5853, 0.7247, 0.5231], ["N", 0.1314, 0.6422, 0.5865], ["Hf", 0.6362, 0.2195, 0.6435], ["Y", 0.0351, 0.7791, 0.5976], ["O", 0.8631, 0.7161, 0.5364], ["O", 0.6839, 0.1167, 0.4846], ["O", 0.0876, 0.6432, 0.4707], ["O", 0.6013, 0.8126, 0.615], ["N", 0.775, 0.4256, 0.6482], ["N", 0.0128, 0.2877, 0.577], ["Hf", 0.5306, 0.5932, 0.6535], ["N", 0.1343, 0.3282, 0.6809], ["Y", 0.9858, 0.9727, 0.3831], ["O", 0.4281, 0.402, 0.6114], ["Hf", 0.3999, 0.6744, 0.2863], ["Y", 0.6142, 0.2682, 0.474], ["Hf", 0.1382, 0.3729, 0.7559], ["O", 0.0652, 0.446, 0.8217], ["O", 0.0134, 0.1833, 0.4094], ["O", 0.8768, 0.7463, 0.3894], ["O", 0.351, 0.489, 0.309], ["O", 0.2818, 0.9047, 0.7676], ["Y", 0.7927, 0.6953, 0.8161], ["O", 0.5871, 0.9329, 0.7603], ["O", 0.6914, 0.4548, 0.8435], ["Y", 0.9233, 0.864, 0.7048], ["O", 0.9706, 0.3121, 0.4844], ["O", 0.4728, 0.6798, 0.4213], ["Hf", 0.9474, 0.331, 0.4101], ["O", 0.2585, 0.2905, 0.5227], ["Hf", 0.6123, 0.9308, 0.6781], ["O", 0.145, 0.0515, 0.7039], ["O", 0.3812, 0.8266, 0.6564], ["Hf", 0.8057, 0.0379, 0.7864], ["O", 0.332, 0.7679, 0.3322], ["Hf", 0.307, 0.1549, 0.4227], ["O", 0.3768, 0.7502, 0.838], ["O", 0.5463, 0.3932, 0.5204], ["Hf", 0.8565, 0.5226, 0.713], ["O", 0.8241, 0.0044, 0.5263], ["O", 0.6307, 0.485, 0.3228], ["O", 0.4179, 0.1686, 0.6433], ["O", 0.1782, 0.1834, 0.6147], ["O", 0.9493, 0.6131, 0.806], ["N", 0.751, 0.1141, 0.6249], ["Y", 0.2358, 0.8901, 0.4915], ["O", 0.7139, 0.3592, 0.7549], ["O", 0.5497, 0.0726, 0.6981], ["Y", 0.86, 0.6192, 0.4525], ["O", 0.9207, 0.9397, 0.6214], ["Y", 0.0444, 0.1594, 0.4941], ["O", 0.5529, 0.5878, 0.8072], ["Y", 0.3665, 0.1896, 0.5644], ["O", 0.7398, 0.9163, 0.3948], ["Hf", 0.7985, 0.198, 0.5495], ["O", 0.6147, 0.2228, 0.5685], ["O", 0.4069, 0.1758, 0.834], ["O", 0.5729, 0.7357, 0.7093], ["Y", 0.3929, 0.746, 0.5706], ["Y", 0.183, 0.0854, 0.7854], ["Y", 0.1712, 0.6837, 0.7933], ["O", 0.395, 0.1754, 0.7387], ["O", 0.6424, 0.5496, 0.4387], ["O", 0.7831, 0.6498, 0.7349], ["Y", 0.1858, 0.6064, 0.6666], ["Hf", 0.5042, 0.7237, 0.7825], ["Y", 0.7228, 0.0203, 0.3267], ["O", 0.0495, 0.7484, 0.6794], ["N", 0.6143, 0.7874, 0.2953], ["O", 0.2969, 0.6, 0.7531], ["Hf", 0.8314, 0.4023, 0.8244], ["O", 0.4868, 0.4465, 0.7044], ["Y", 0.4491, 0.5048, 0.4806], ["Y", 0.1991, 0.3107, 0.3521], ["O", 0.9667, 0.9038, 0.7857], ["Y", 0.7126, 0.4846, 0.5744], ["Y", 0.6468, 0.6717, 0.3738], ["O", 0.3247, 0.3424, 0.4192], ["O", 0.3995, 0.8311, 0.4949], ["O", 0.2838, 0.8979, 0.411], ["N", 0.2175, 0.0983, 0.3535], ["O", 0.2667, 0.5321, 0.5269], ["O", 0.2822, 0.3175, 0.7678], ["Y", 0.3512, 0.9854, 0.3393], ["Y", 0.2794, 0.6895, 0.4129], ["Y", 0.6708, 0.3096, 0.3466], ["O", 0.7121, 0.8546, 0.822], ["O", 0.1103, 0.0139, 0.4566], ["Y", 0.5196, 0.3877, 0.7816], ["O", 0.7172, 0.6559, 0.6205], ["Hf", 0.9733, 0.1531, 0.6401], ["O", 0.8265, 0.014, 0.7087], ["O", 0.8839, 0.3793, 0.8948], ["Y", 0.6189, 0.8927, 0.4673], ["O", 0.5019, 0.198, 0.3978], ["Hf", 0.76, 0.8228, 0.5692], ["Hf", 0.3114, 0.2604, 0.6825], ["Hf", 0.2329, 0.3828, 0.5866], ["O", 0.1314, 0.4711, 0.3851], ["O", 0.8033, 0.4054, 0.4183], ["O", 0.0132, 0.1802, 0.788], ["O", 0.2215, 0.9493, 0.5703], ["O", 0.9509, 0.0746, 0.3094], ["O", 0.3342, 0.6736, 0.2182], ["Y", 0.5204, 0.0891, 0.779], ["Hf", 0.063, 0.5076, 0.5281], ["O", 0.8432, 0.4212, 0.5288], ["O", 0.0308, 0.5055, 0.7292], ["Y", 0.3013, 0.9656, 0.6873], ["O", 0.388, 0.1153, 0.4885], ["O", 0.5664, 0.0918, 0.3135], ["H", 0.546, 0.4617, 0.3042], ["H", 0.6661, 0.7657, 0.2679], ["H", 0.9817, 0.0473, 0.2799], ["H", 0.2752, 0.6074, 0.1933], ["H", 0.4126, 0.7757, 0.8715], ["H", 0.4334, 0.1989, 0.8687], ["H", 0.0628, 0.4069, 0.8544], ["H", 0.8002, 0.3238, 0.9141]]}, "definitions": "The barrier for holes is the channel's valence edge less the insulator's, and that for electrons is the insulator's conduction edge less the channel's. By our own rule, the glass's valence edge passes over one filled level for every 20 anions, which in oxides usually puts it 0.2 to 0.7 eV under the highest, and with nitrogen can put it further. Its conduction edge passes over up to as many empty levels that are spread over fewer than ten atoms.", "run_times": ["r²SCAN and HSE06 on the channel in our DFT code, 2 runs (3 to 12 atoms): 22 to 28 s each on 16 vCPUs (AMD EPYC, Intel Xeon).", "melt, quench and vibrations of the glass with PET-MAD, 6 runs (97 atoms): 1,439 to 2,413 s each on 4 vCPUs (AMD EPYC).", "r²SCAN relaxation of the glass in our DFT code, 6 runs (97 atoms): 101 to 722 s each on 16 vCPUs (AMD EPYC, Intel Xeon).", "levels of the glass in our DFT code, once with HSE06 and twice with dielectric-dependent PBE0, 6 runs (97 atoms): 387 to 1,169 s each on 16 vCPUs (AMD EPYC, Intel Xeon).", "melt and quench of the film with PET-MAD, 16 runs (122 atoms): 1,320 to 3,031 s each on 4 vCPUs (AMD EPYC).", "relaxation of the sheet on the film with PET-MAD and D3, 16 runs (158 atoms): 363 to 605 s each on 4 vCPUs (AMD EPYC).", "r²SCAN+rVV10 relaxation of the stack in our DFT code, 15 runs (158 atoms): 81 to 156 s each on 16 vCPUs (AMD EPYC, Intel Xeon).", "r²SCAN+rVV10 relaxation of the stack in our DFT code, with no result as it stopped with an error, 2 runs: 309 to 461 s each on 16 vCPUs (AMD EPYC)."]}